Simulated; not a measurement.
{"formula": "KBS4O12Cl4", "space_group": "Cc", "property": "band gap under pressure", "method": {"name": "r²SCAN, from cells of slightly less and more volume with the shape and atoms relaxed, at 0 K", "program": "dft", "known_error": "In our tests of r²SCAN on nine mostly stiff crystals without moments, the gap's dE/d ln V was on average 1.0 eV from the measured one and its dE/dP 7 meV per GPa, though a soft crystal's error per GPa can be many times that."}, "notes": ["The remaining notes are on the crystal's structure and ground state.", "The gap in r²SCAN is typically 20 to 30% too narrow, by our tests."], "caution": "Some of these results are doubtful; see the notes after them.", "values": {"gap_slope_with_pressure_meV_per_GPa": null, "gap_slope_with_log_volume_eV": null, "least_direct_gap_slope_with_log_volume_eV": null, "hydrostatic_bulk_modulus_GPa": null}, "structure": {"cell": {"a": 8.198, "b": 20.375, "c": 10.547, "beta": 108.9}, "sites": [["K", "4a", 0.0039, 0.0834, 0.0042], ["B", "4a", 0.0678, 0.3792, 0.9044], ["S", "4a", 0.1638, 0.3514, 0.6902], ["S", "4a", 0.3415, 0.0204, 0.3581], ["S", "4a", 0.3576, 0.4082, 0.1045], ["S", "4a", 0.4071, 0.2242, 0.4675], ["Cl", "4a", 0.0695, 0.1461, 0.6269], ["Cl", "4a", 0.1645, 0.246, 0.3521], ["Cl", "4a", 0.4298, 0.1751, 0.0608], ["Cl", "4a", 0.4723, 0.0465, 0.7881], ["O", "4a", 0.1126, 0.3986, 0.7859], ["O", "4a", 0.2183, 0.3608, 0.0199], ["O", "4a", 0.235, 0.0565, 0.2457], ["O", "4a", 0.2439, 0.2936, 0.7576], ["O", "4a", 0.2652, 0.0136, 0.9428], ["O", "4a", 0.2453, 0.39, 0.6153], ["O", "4a", 0.3407, 0.4155, 0.2343], ["O", "4a", 0.3687, 0.4652, 0.029], ["O", "4a", 0.4004, 0.1895, 0.5829], ["O", "4a", 0.4555, 0.1782, 0.3689], ["O", "4a", 0.4866, 0.064, 0.4475], ["O", "4a", 0.5045, 0.2835, 0.4829]], "relaxed_in": "r²SCAN", "starting_structure": "a calculated one from the Materials Project"}, "ground_state": {"method": "r²SCAN", "program": "dft", "energy_above_hull_meV_per_atom": 5, "band_gap_eV": 5.4, "magnetic_order": "none"}, "notes_on_the_results": {"notes": ["Under pressure the cell's shape doesn't follow smoothly, so the numbers that follow may be far off, and don't count as results. With 2% less and more volume (steps of 0.02 in ln V), and the shape and atoms relaxed, the pressure changes by +0.09 and −0.12 GPa, which is a bulk modulus of 5.3 GPa. Each 1% of volume changes a by 0.15%, b by 0.22% and c by 0.49%, and the angles too. The r²SCAN gap changes by −39 meV when squeezed and by +12 meV when stretched. Those make no single slope. The squeezed side alone gives a dE/d ln V of 1.93 eV and the stretched side 0.59, and neither counts as a result. The least direct gap changes by −42 meV when squeezed and by +21 meV when stretched. Those make no single slope. The squeezed side alone gives a dE/d ln V of 2.11 eV and the stretched side 1.03, and neither counts as a result.", "Its elastic constants didn't settle whether the structure is mechanically stable, and these results are for it with its symmetry kept."]}, "run_times": {"this_property": ["r²SCAN relaxation in a fixed cell, 9 runs (44 atoms, 48 k-points): from 57 s (1 step) to 6.0 min (10 steps) on 16 vCPUs, summing to 31 min.", "r²SCAN single point with band energies, 3 runs (44 atoms, bands at 13 k-points): from 13 s to 36 s (both of those: 12 k-points) on 16 vCPUs, summing to 73 s.", "Together these used 8.5 vCPU-hours."]}}